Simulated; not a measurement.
{"formula": "Na2ThF6", "space_group": "P321", "property": "phonon spectrum", "method": {"name": "harmonic phonons by finite displacements in r²SCAN", "program": "The DFT code for the forces and phonopy 4.13 for the interpolation, with our own scripts for the force constants and sums", "known_error": "In our tests of r²SCAN on insulators without moments, the highest optical frequency at Γ, without any longitudinal shift, was typically 1.3% from the measured one (91 crystals) and the entropy at 298 K 1.2% (62), with nine in ten within about 6 and 4%, but one soft polar mode was 30% too low."}, "notes": ["The force constants are from frozen waves at 6 distinct wavevectors, on a superlattice that is at least 11 Å across.", "The LO–TO splitting is from Born charges and ε∞ found by perturbation theory with r²SCAN.", "The optical frequencies at Γ are without the shift of the longitudinal modes.", "The sums over the modes are given whether or not the crystal survives to each temperature, and leave out anharmonicity and thermal expansion.", "An instability between the calculated wavevectors could be missed, as could a weak one to a uniform strain.", "The Debye temperature is that of a Debye spectrum with the same mean frequency, and can lie far from the usual one, which rests on the sound waves.", "The dispersion's lines are in the reciprocal axes of the conventional cell, and run from Γ up to the wave that doubles the primitive cell. A point with * is interpolated, which is least sure for the lowest branches, and can make a real mode imaginary. At ζ = 0 the longitudinal modes have their shift for that direction.", "The vibrations are calculated without spin–orbit coupling, which can shift them with such heavy atoms.", "The remaining notes are on the crystal's structure and ground state.", "The gap of a halide in r²SCAN is typically 25 to 35% too narrow, by our tests.", "With spin–orbit coupling a gap in r²SCAN is usually too narrow, so it needn't be nearer the real one than the gap without."], "values": {"has_imaginary_modes": false, "highest_frequency_cm-1": 476, "optical_frequencies_at_gamma_cm-1": [53, 79, 146, 146, 147, 174, 196, 196, 211, 211, 224, 224, 272, 272, 272, 288, 288, 308, 328, 328, 344, 367, 367, 459], "highest_longitudinal_frequency_at_gamma_cm-1": 475, "frequencies_at_zone_boundary_cm-1": {"M": [39, 47, 56, 74, 81, 99, 152, 159, 167, 182, 193, 200, 203, 214, 253, 264, 279, 279, 291, 295, 303, 322, 334, 377, 403, 450, 472], "L": [49, 53, 91, 97, 124, 138, 149, 158, 160, 170, 178, 195, 198, 228, 253, 262, 266, 275, 289, 303, 322, 335, 348, 368, 377, 394, 474], "A": [74, 74, 75, 107, 107, 137, 146, 146, 168, 195, 195, 212, 224, 224, 230, 267, 268, 268, 282, 282, 347, 347, 361, 361, 372, 391, 453]}, "dispersion_cm-1": {"(ζ, 0, 0)": {"ζ = 0": [0, 0, 0, 53, 79, 146, 147, 154, 174, 196, 196, 211, 215, 224, 226, 272, 272, 285, 288, 308, 318, 328, 344, 345, 367, 459, 475], "ζ = 1/4*": [31, 36, 48, 58, 78, 122, 153, 156, 169, 186, 198, 201, 204, 223, 241, 268, 276, 287, 291, 301, 307, 321, 333, 369, 387, 455, 473], "ζ = 1/2": [39, 47, 56, 74, 81, 99, 152, 159, 167, 182, 193, 200, 203, 214, 253, 264, 279, 279, 291, 295, 303, 322, 334, 377, 403, 450, 472]}, "(ζ, ζ, 0)": {"ζ = 0": [0, 0, 0, 53, 79, 146, 147, 154, 174, 196, 196, 211, 215, 224, 226, 272, 272, 285, 288, 308, 318, 328, 344, 345, 367, 459, 475], "ζ = 1/3*": [36, 54, 54, 78, 78, 80, 160, 160, 164, 186, 193, 193, 216, 216, 239, 261, 277, 277, 293, 298, 298, 327, 327, 388, 428, 428, 468], "ζ = 1/2": [39, 47, 56, 74, 81, 99, 152, 159, 167, 182, 193, 200, 203, 214, 253, 264, 279, 279, 291, 295, 303, 322, 334, 377, 403, 450, 472]}, "(0, 0, ζ)": {"ζ = 0": [0, 0, 0, 79, 80, 146, 146, 157, 196, 196, 211, 211, 224, 224, 254, 272, 272, 280, 288, 288, 328, 328, 344, 367, 367, 445, 459], "ζ = 1/4": [41, 54, 71, 104, 120, 127, 140, 160, 180, 181, 204, 209, 222, 225, 252, 265, 269, 274, 280, 284, 336, 340, 352, 365, 366, 421, 459], "ζ = 1/2": [74, 74, 75, 107, 107, 137, 146, 146, 168, 195, 195, 212, 224, 224, 230, 267, 268, 268, 282, 282, 347, 347, 361, 361, 372, 391, 453]}}, "density_of_states": {"bin_width_cm-1": 25, "percent_of_modes": [0, 4, 6, 6, 4, 6, 8, 9, 8, 4, 8, 10, 5, 7, 3, 5, 2, 1, 4, 0]}, "mean_frequency_cm-1": 231, "mean_frequency_by_element_cm-1": {"Na": 174, "Th": 130, "F": 267}, "debye_temperature_of_the_mean_frequency_K": 443, "widest_gap_cm-1": 0, "zero_point_energy_meV_per_atom": 43.0, "vibrational_free_energy_meV_per_atom": {"50 K": 43, "100 K": 40, "200 K": 25, "298 K": 1, "600 K": -114, "1000 K": -324}, "vibrational_entropy_J_per_K_mol_atoms": {"50 K": 2.8, "100 K": 8.4, "200 K": 19.4, "298 K": 27.7, "600 K": 44.0, "1000 K": 56.5}, "isochoric_heat_capacity_J_per_K_mol_atoms": {"50 K": 4.9, "100 K": 11.8, "200 K": 19.4, "298 K": 22.1, "600 K": 24.2, "1000 K": 24.7}, "isochoric_specific_heat_at_298_K_J_per_g_K": 0.508, "mean_on_site_force_constant_N_per_m": {"Na": 49, "Th": 378, "F": 93}, "rms_displacement_along_one_axis_at_298_K_Å": {"Na": 0.162, "Th": 0.085, "F": 0.127}, "rms_displacement_along_one_axis_at_0_K_Å": {"Na": 0.075, "Th": 0.03, "F": 0.066}, "rms_displacement_by_axis_at_298_K_Å": {"Na": {"c": 0.226, "perpendicular to c": 0.116}, "Th": {"c": 0.066, "perpendicular to c": 0.093}, "F": {"c": 0.128, "perpendicular to c": 0.127}}}, "structure": {"cell": {"a": 5.946, "c": 3.838}, "sites": [["Na", "2d", "1/3", "2/3", 0.4111], ["Th", "1a", 0, 0, 0], ["F", "3e", 0.618, 0, 0], ["F", "3f", 0.2536, 0, 0.5]], "relaxed_in": "r²SCAN", "starting_structure": "a calculated one from the Materials Project"}, "ground_state": {"method": "r²SCAN", "program": "dft", "energy_above_hull_meV_per_atom": 0, "magnetic_order": "none"}, "notes_on_the_results": {"notes": ["The zone's boundary is listed only where a wave doubles the cell. The softest mode there has 42% of its kinetic energy on F, 39% on Th and 18% on Na. F moves furthest.", "The spectrum has no gap wider than 6 cm⁻¹."]}, "run_times": {"this_property": ["r²SCAN single point, 47 runs: from 9 s (9 atoms, 128 k-points) to 26 s (18 atoms, 64 k-points) on 4 vCPUs (AMD EPYC), summing to 16 min.", "r²SCAN single point, 19 runs (36 atoms, 32 k-points): 15 to 20 s each on 16 vCPUs, summing to 5.4 min.", "r²SCAN DFPT permittivity and Born charges with their ground state (9 atoms, 96 k-points, further k-points of its own for the field's response): 16 s on 4 vCPUs (AMD EPYC).", "phonopy, phonon spectrum and thermal properties from given force constants (9 atoms): 3 s on 4 vCPUs (AMD EPYC).", "phonopy, phonon density of states from given force constants (9 atoms): 2 s on 4 vCPUs (AMD EPYC).", "phonopy, phonon dispersion from given force constants (9 atoms): 2 s on 4 vCPUs (AMD EPYC).", "Together these used 2.5 vCPU-hours."]}}